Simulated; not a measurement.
{"formula": "Ca5Ge2P6", "space_group": "Pbam", "property": "phonon-limited carrier mobility", "of": {"carriers": "electrons"}, "method": {"name": "An attempt at the Boltzmann equation with all phonons and electron–phonon matrix elements in PBEsol at the structure given", "program": "ABINIT 10.8.3"}, "caution": "Some of these results are doubtful; see the notes after them.", "values": {"drift_mobility_300K_cm2_per_V_s": null}, "structure": {"cell": {"a": 10.996, "b": 13.564, "c": 3.9}, "sites": [["Ca", "2a", 0, 0, 0], ["Ca", "4g", 0.071, 0.2481, 0], ["Ca", "4g", 0.161, 0.5073, 0], ["Ge", "4h", 0.1786, 0.7174, 0.5], ["P", "4g", 0.1822, 0.8263, 0], ["P", "4h", 0.0123, 0.6135, 0.5], ["P", "4h", 0.1587, 0.1009, 0.5]], "relaxed_in": "r²SCAN", "starting_structure": "a calculated one from the Alexandria database"}, "ground_state": {"method": "r²SCAN", "program": "our DFT code", "energy_above_hull_meV_per_atom": 49, "magnetic_order": "none"}, "notes_on_the_results": {"notes": ["No value is given, since we calculate the scattering in PBEsol, in which this crystal's valence and conduction bands overlap or lie under 0.1 eV apart, or else meet once spin–orbit coupling is added.", "The remaining notes are on the crystal's structure and ground state.", "In r²SCAN, a gap as narrow as this crystal's is often half the real one, or less."], "on_the_method": {"known_error": "It leaves out defects, dopants, polarons and two-phonon scattering, and our tests, in which ten mobilities came out 0.7 to 3.2 times those measured, had no run that failed a check, as this one did."}}, "run_times": {"this_property": ["ABINIT, PBEsol search for band valleys with its ground state (26 atoms): 29 min on 32 vCPUs (AMD EPYC)."]}}